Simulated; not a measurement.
{"formula": "SrMg2P2", "space_group": "P-3m1", "property": "band gap under pressure", "method": {"name": "r²SCAN, from cells of slightly less and more volume with the shape and atoms relaxed, at 0 K", "program": "dft", "known_error": "In our tests of r²SCAN on nine mostly stiff crystals without moments, the gap's dE/d ln V was on average 1.0 eV from the measured one and its dE/dP 7 meV per GPa, though a soft crystal's error per GPa can be many times that."}, "notes": ["The remaining notes are on the crystal's structure and ground state.", "The gap in r²SCAN is typically 20 to 30% too narrow, by our tests."], "caution": "Some of these results are doubtful; see the notes after them.", "values": {"gap_slope_with_pressure_meV_per_GPa": -13.0, "gap_slope_with_log_volume_eV": 0.76, "least_direct_gap_slope_with_log_volume_eV": 0.15, "hydrostatic_bulk_modulus_GPa": 58.2}, "structure": {"cell": {"a": 4.298, "c": 7.257}, "sites": [["Sr", "1a", 0, 0, 0], ["Mg", "2d", "1/3", "2/3", 0.3713], ["P", "2d", "1/3", "2/3", 0.7344]], "relaxed_in": "r²SCAN", "starting_structure": "a calculated one, made by putting other elements into a structure from the Materials Project or the Crystallography Open Database and relaxing it with the learned potential PET-OMat"}, "ground_state": {"method": "r²SCAN", "program": "dft", "energy_above_hull_meV_per_atom": 0, "band_gap_eV": 1.81, "magnetic_order": "none"}, "notes_on_the_results": {"notes": ["With 2% less and more volume (steps of 0.02 in ln V), and the shape and atoms relaxed, the pressure changes by +1.21 and −1.12 GPa, which is a bulk modulus of 58.2 GPa. Each 1% of volume changes a by 0.32% and c by 0.37%.", "The r²SCAN gap changes by −16 meV when squeezed and by +15 meV when stretched, so dE/d ln V is 0.76 eV and dE/dP is −13.0 meV per GPa.", "The least direct gap changes by −4 meV when squeezed and by +2 meV when stretched, so its dE/d ln V is 0.15 eV and its dE/dP is −2.7 meV per GPa.", "A slope of under 1 eV in the volume is within the method's error, so even its sign is unsure."]}, "run_times": {"this_property": ["r²SCAN relaxation in a fixed cell, 5 runs (5 atoms, 375 k-points): from 6 s (1 step) to 12 s (3 steps) on 4 vCPUs (AMD EPYC), summing to 44 s.", "r²SCAN single point with band energies, 3 runs (5 atoms, 108 k-points, bands at 48 k-points): 6 to 7 s each on 4 vCPUs (AMD EPYC), summing to 20 s.", "Together these used 4.3 vCPU-minutes."]}}